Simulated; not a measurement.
{"formula": "CaTi4(AsO4)6", "space_group": "R-3", "property": "band gap under pressure", "method": {"name": "r²SCAN, from cells of slightly less and more volume with the shape and atoms relaxed, at 0 K", "program": "dft", "known_error": "In our tests of r²SCAN on nine mostly stiff crystals without moments, the gap's dE/d ln V was on average 1.0 eV from the measured one and its dE/dP 7 meV per GPa, though a soft crystal's error per GPa can be many times that."}, "notes": ["The remaining notes are on the crystal's structure and ground state.", "In a wide-gap oxide of Ti, V, Nb, Ta, Mo or W, the gap in r²SCAN is typically 0 to 15% below the measured edge of absorption, by our tests."], "caution": "Some of these results are doubtful; see the notes after them.", "values": {"gap_slope_with_pressure_meV_per_GPa": null, "gap_slope_with_log_volume_eV": null, "least_direct_gap_slope_with_log_volume_eV": -3.35, "hydrostatic_bulk_modulus_GPa": 58.3}, "structure": {"cell": {"a": 8.62, "c": 22.641}, "sites": [["Ca", "3a", 0, 0, 0], ["Ti", "6c", 0, 0, 0.1452], ["Ti", "6c", 0, 0, 0.3578], ["As", "18f", 0.0049, 0.2836, 0.7474], ["O", "18f", -0.0027, 0.185, 0.8125], ["O", "18f", 0.0214, 0.1827, 0.0841], ["O", "18f", 0.0854, 0.2163, 0.4025], ["O", "18f", 0.09, 0.2122, 0.6943]], "relaxed_in": "r²SCAN", "starting_structure": "a guess, made by putting other elements into another crystal's structure, and relaxing or resizing it with learned potentials"}, "ground_state": {"method": "r²SCAN", "program": "dft", "energy_above_hull_meV_per_atom": 0, "band_gap_eV": 3.54, "magnetic_order": "none"}, "notes_on_the_results": {"notes": ["With 2% less and more volume (steps of 0.02 in ln V), and the shape and atoms relaxed, the pressure changes by +1.19 and −1.14 GPa, which is a bulk modulus of 58.3 GPa. Each 1% of volume changes a by 0.45% and c by 0.10%.", "The r²SCAN gap changes by +54 meV when squeezed and by −64 meV when stretched. Those make no single slope. The squeezed side alone gives a dE/d ln V of −2.71 eV and the stretched side −3.22, and neither counts as a result.", "The least direct gap changes by +63 meV when squeezed and by −71 meV when stretched, so its dE/d ln V is −3.35 eV and its dE/dP is 57.5 meV per GPa."]}, "run_times": {"this_property": ["r²SCAN relaxation in a fixed cell, 5 runs (35 atoms, 98 k-points): from 19 s (2 steps) to 58 s (6 steps) on 16 vCPUs, summing to 3.0 min.", "r²SCAN single point with band energies, 3 runs (35 atoms, 25 k-points, bands at 34 k-points): 13 to 16 s each on 16 vCPUs (AMD EPYC), summing to 43 s.", "Together these used 59 vCPU-minutes."]}}